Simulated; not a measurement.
{"series": "CH2NC(CH3)NCH*, on the clean faces of conductors", "what_changes": "the face", "about": "These values are gathered from the members' own records, and the series may have further members that aren't given here. A pair of members is compared in the methods that have both. The methods disagree on it if two put it in opposite orders, each by more than any stated margin, and it's otherwise too close to tell if one is within that margin. Signs are counted likewise. A percentage is null where the mean size is within the margin. Agreement between methods doesn't show that they're right.", "quantities": [{"quantity": "the energy of 4 CH4(g) + 2 NH3(g) → CH2NC(CH3)NCH* + 8 H2(g), in eV", "methods_and_checks": ["Plane-wave PAW DFT. rev-vdW-DF2 made the structures and vibrations, from starts that learned potentials proposed, and r²SCAN+rVV10, optB88-vdW and RPBE are single points on those structures. optB88-vdW is close kin to rev-vdW-DF2, so their agreement shows little, and RPBE has no dispersion, so it binds large fragments too weakly. A star marks what is adsorbed. Each fragment is alone in its cell on a clean face, where a film that grows is crowded and rough. Energies are electronic, with no zero-point energy unless they say so. Against 9 binding energies of H, O and small molecules on Ru, Rh and Ir, derived from measurements, the mean absolute error was 0.33 eV (29% of the mean size) in rev-vdW-DF2, 0.49 (43%) in r²SCAN+rVV10, 0.33 (29%) in optB88-vdW and 0.29 (25%) in RPBE. In rev-vdW-DF2, all of them were too strong. RPBE's error is mostly that of NH₃ and two alkanes, which it binds too weakly or not at all. In rev-vdW-DF2, 7 differences between them of over 0.2 eV (0.61 on average) were 25% off, and 100% had the right sign. So rev-vdW-DF2 missed our pass mark (0.2 eV and 25%, with differences under 50% off and 85% right in sign). Trends between faces are barely tested. No measured case had a halogen, a precursor or a large ligand, or was on Mo or a compound."], "members": [{"member": "CoAl(110)", "rev-vdW-DF2": 4.03, "r²SCAN+rVV10": 4.46, "optB88-vdW": 4.05, "RPBE": 6.31}, {"member": "RuAl(110)", "note": "In DFT 1 of its 5 starts didn't stay whole, and the lowest of those became CH2NC(CH3)NC* + H*, so this minimum may be a high and short-lived one, whose energy is no guide to how strongly the face binds it.", "rev-vdW-DF2": 3.73, "r²SCAN+rVV10": 4.22, "optB88-vdW": 3.75, "RPBE": 6.02}, {"member": "δ-Ni₂Si(100)", "rev-vdW-DF2": 5.04, "r²SCAN+rVV10": 5.58, "optB88-vdW": 5.0, "RPBE": 6.99}], "agreement": {"margin": 0.05, "all methods but RPBE": {"on_each_member's_sign": {"agree": 3, "disagree": 0}, "on_each_pair's_order": {"agree": 3, "disagree": 0}}, "all methods": {"on_each_member's_sign": {"agree": 3, "disagree": 0}, "on_each_pair's_order": {"agree": 3, "disagree": 0}}, "r²SCAN+rVV10 against rev-vdW-DF2": {"on_each_member's_sign": {"agree": 3, "disagree": 0}, "on_each_pair's_order": {"agree": 3, "disagree": 0}, "mean_difference": 0.487, "mean_absolute_difference_as_percent_of_the_mean_size": 11.4, "mean_absolute_difference_in_changes_between_members_as_percent_of_their_mean_size": 8.4}, "optB88-vdW against rev-vdW-DF2": {"on_each_member's_sign": {"agree": 3, "disagree": 0}, "on_each_pair's_order": {"agree": 3, "disagree": 0}, "mean_difference": 0.0, "mean_absolute_difference_as_percent_of_the_mean_size": 0.6, "mean_absolute_difference_in_changes_between_members_as_percent_of_their_mean_size": 4.6}, "RPBE against rev-vdW-DF2": {"on_each_member's_sign": {"agree": 3, "disagree": 0}, "on_each_pair's_order": {"agree": 3, "disagree": 0}, "mean_difference": 2.17, "mean_absolute_difference_as_percent_of_the_mean_size": 50.9, "mean_absolute_difference_in_changes_between_members_as_percent_of_their_mean_size": 26.0}}}]}